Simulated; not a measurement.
{"formula": "C4H2Cl2N4O2", "space_group": "C2/c", "property": "point defect", "of": {"defect": "N vacancy", "site": ["N", "8f", 0.148, 0.1618, 0.0195]}, "method": {"name": "r²SCAN+rVV10 supercell at one k-point, searched from several starting structures in PBEsol, corrected for its size, and set against HSE06's band edges", "program": "VASP 6.6.1, with our DFT code for the band edges and the permittivity, and pydefect 0.10.1 for the correction", "known_error": "Seven anion vacancies' levels were 0.6 eV from measured ones on average; formation energies were 0.5 eV off for Schottky and Frenkel pairs, nearly all in halides, and a like calculation of neutral oxygen vacancies was 0.8 eV off."}, "notes": ["The remaining notes are on the crystal's structure and ground state.", "In a crystal of molecules, the gap in r²SCAN+rVV10 was typically 35 to 45% narrower than by G₀W₀ in our tests."], "caution": "Some of these results are doubtful; see the notes after them.", "values": {"host_band_gap_eV": 3.5, "stable_charges": null, "transition_levels": [{"charges": "+1/-1", "above_valence_band_eV": null, "below_conduction_band_eV": null}], "formation_energy_with_fermi_level_at_valence_band_top_eV": {"+1": -0.53, "-1": null}, "formation_energy_with_fermi_level_in_mid_gap_eV": null, "growth_for_these_energies": {"chemical_potentials_from_elements_at_0_K_eV": {"N": 0.0}, "in_equilibrium_with": ["the phases into which the crystal would decompose, in its place", "elemental C", "solid C₂Cl₆ from the Materials Project"]}}, "structure": {"cell": {"a": 17.511, "b": 6.495, "c": 13.884, "beta": 115.71}, "sites": [["C", "8f", 0.1128, 0.4314, 0.1173], ["C", "8f", 0.1426, 0.3839, 0.6735], ["C", "8f", 0.1639, 0.3381, 0.0718], ["C", "8f", 0.2523, 0.3869, 0.6317], ["H", "8f", 0.0979, 0.0745, 0.0115], ["H", "8f", 0.1874, 0.1211, 0.9858], ["O", "8f", 0.0212, 0.4501, 0.3926], ["O", "8f", 0.022, 0.1569, 0.0758], ["N", "8f", 0.0335, 0.3415, 0.1002], ["N", "8f", 0.148, 0.1618, 0.0195], ["N", "8f", 0.2132, 0.2932, 0.6827], ["N", "8f", 0.2334, 0.4405, 0.0784], ["Cl", "8f", 0.0934, 0.2628, 0.7404], ["Cl", "8f", 0.1593, 0.238, 0.3646]], "relaxed_in": "r²SCAN+rVV10", "starting_structure": "a measured one from the Crystallography Open Database"}, "ground_state": {"method": "r²SCAN+rVV10", "program": "our DFT code", "energy_above_hull_meV_per_atom": 369, "magnetic_order": "none"}, "notes_on_the_results": {"notes": ["Charges from +3 to −1 were calculated, in a supercell of 112 atoms whose images lie 9.3 Å apart. There, at one mean-value k-point, away from Γ, VASP relaxed 16 defect structures with PBEsol, and then, with r²SCAN+rVV10, the best at each charge that the defect held. A relaxation stops, often at its first step in the second functional, once it is predicted to gain under 4 meV more in the first or 8 meV in the second, and that gain is counted. One that runs out of steps may have up to 50 meV left. The size correction (after Kumagai and Oba) uses a static permittivity of 2.9 to 4.5 by axis. Of three sites it is on the one that is lowest in PBEsol at a charge of +3. Its other charges were started only there, and on another site its levels may differ. Of the four sites that N has, only three were calculated.", "Aligned by the mean electrostatic potential, HSE06's valence-band top lies 0.41 eV below r²SCAN+rVV10's, and its conduction-band bottom 0.43 eV above r²SCAN+rVV10's, whose gap is 2.67 eV with the supercell's settings. Unless it is said below, a deep level stays put while those edges move, so its depth changes by that edge's shift.", "At a charge of +1, one H atom nearby moves 1.4 Å away from the site, and then has 1 N at 1.04 Å, while 2 other H atoms move 0.8 to 0.9 Å, and 4 atoms have between them formed 1 H–N bond of 1.04 Å and 1 C–H bond of 1.09 Å. At a charge of −1, one H atom nearby moves 1.6 Å, into the empty site, and then has 1 C at 1.10 Å, while one other H atom moves 1.6 Å, and 3 atoms have between them formed 2 C–H bonds of 1.10 Å.", "By these energies the crystal can't form from Cl₂, H₂, N₂ and O₂ at 1000 K and 1 bar (−1.20 eV for Cl, −0.71 eV for H, −1.03 eV for N and −1.10 eV for O), so, of the growths that its competing phases allow, the one that needs the least of those gases is taken, whether or not it is the best. These energies put the crystal 357 meV per atom above its competing phases of other formulas, so it is taken as level with them, which narrows the chemical potentials' range or fixes them.", "This method gives each carrier all of its band edge's move from r²SCAN to HSE06, or none of it, though a carrier may really take a part. Carriers in a wide orbital are given all of it, which raises the calculated state by 0.4 eV at a charge of 0, and may be too much. So the energy at a charge of 0 turns on that, and isn't settled. That leaves the list of stable charges and the level (+1/−1) unsettled.", "A separate search, for the crystal's doping limits, found this defect lower at a charge of −1, though perhaps on another site. So a stable charge or a level may be missing or wrong here.", "With the Fermi level near enough to the valence-band top its energy is below zero, so it would form until it had pushed the Fermi level back. No growth is in equilibrium with so unstable a crystal. Its own atoms' chemical potentials are on average 0.36 eV higher than those that are used, and one element's may be many times that, which would shift the formation energies, but not the levels.", "Only the nearest neighbours are listed, so longer bonds may be left out. HSE06 often makes so wide a gap too narrow, by a few tenths of an eV or, in the widest, by over 2 eV, so levels may lie further from one edge or both than is given, and one just inside the true gap may be missed. The edges' error also passes into the formation energies of charged states, and of those with a shallow or localised carrier.", "Separate calculations, on this crystal or similar ones, suggest that, at a charge of 0 or −1, the vacancy may have a lower structure than this search found. So the values that this is estimated to change most aren't given, and others may be off by some tenths of an eV. The other values and notes are for the structures that were found, which may persist behind a barrier that wasn't calculated.", "At some charges this defect may have a lower structure than the one that is described here, on this site or another. So the values that this is likeliest to change aren't given, and the others are for the structures that were found.", "The remaining notes are on the crystal's structure and ground state.", "Its volume ends 7% smaller than in the measured structure from which it began. The calculation leaves out thermal and zero-point expansion."]}, "run_times": {"this_property": ["Our DFT code, r²SCAN single point, 2 runs (56 atoms): 17 s (24 k-points) and 31 s (72 k-points) on 16 vCPUs (Intel Xeon).", "Our DFT code, r²SCAN single point with band energies, 4 runs (56 atoms): from 8 s (24 k-points, bands at 10 k-points) to 28 s (24 k-points, bands at 52 k-points) on 16 vCPUs, summing to 70 s.", "Our DFT code, HSE06 single point with band energies (56 atoms, 16 k-points, bands at 2 k-points): 7.0 min on 32 vCPUs (AMD EPYC).", "Our DFT code, r²SCAN DFPT Γ-point phonons, permittivity and Born charges with their ground state (56 atoms, 24 k-points, further k-points of its own for the field's response): 4.6 min on 16 vCPUs (Intel Xeon).", "pydefect, finite-size charge corrections, 19 runs: 2 to 4 s each on 4 vCPUs, summing to 46 s.", "Its runs, timed or not, include those on the perfect crystal, and any on an element, but not those behind its hull of competing phases."]}}